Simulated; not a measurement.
{"formula": "Zn2SnGeN4", "space_group": "I-4", "property": "vacancy", "of": {"defect": "Ge vacancy", "charge": 0}, "method": {"name": "r²SCAN supercell, relaxed in a fixed cell", "program": "dft", "known_error": "In 25 pure metals the vacancy's energy was 0.3 eV from the measured one on average and up to 1.1 eV off, and five vacancies other than O's in compounds with a gap were 0.2 to 1.1 eV too low; no alloy or metallic compound was checked, and of magnetic compounds only two oxides, whose O vacancies were 0.3 and 0.9 eV too high."}, "notes": ["It is in a supercell of 80 atoms that repeats every 10.3 Å.", "In the compound the chemical potential of Ge is at most its element's, and wherever it is lower, the vacancy costs less by as much.", "Only the neutral defect was calculated, though in a crystal with a gap a charged one may cost less.", "The values leave out spin–orbit coupling.", "The remaining notes are on the crystal's structure and ground state.", "The gap in r²SCAN is typically 20 to 30% too narrow, by our tests."], "caution": "Some of these results are doubtful; see the notes after them.", "values": {"formation_energy_with_its_atom_put_in_its_element_eV": 5.86, "element_as": "Ge (space group Fd-3m)", "change_of_net_moment_muB": 0.0}, "structure": {"cell": {"a": 4.647, "c": 9.166}, "sites": [["Zn", "2a", 0, 0, 0], ["Zn", "2c", 0, 0.5, 0.25], ["Sn", "2b", 0, 0, 0.5], ["Ge", "2d", 0, 0.5, 0.75], ["N", "8g", 0.2306, 0.2647, 0.8673]], "relaxed_in": "r²SCAN", "starting_structure": "a calculated one from the Open Quantum Materials Database"}, "ground_state": {"method": "r²SCAN", "program": "dft", "energy_above_hull_meV_per_atom": 15, "magnetic_order": "none"}, "notes_on_the_results": {"notes": ["With no atom moved, it would take 10.51 eV in a run without spin, and perhaps far less with spin.", "Relaxing moves the nearest atoms: 4 N by up to 1.24 Å inwards. That counts only the distance from the site, and the whole move is up to 2.08 Å. The distances that shorten by 0.4 Å or more, to under 3.6 Å, are 1 N–N from 3.05 to 1.25 Å, 2 N–N from 3.06 to 1.40 Å, 1 N–Sn from 3.77 to 2.65 Å, 1 N–Zn from 3.78 to 2.67 Å, 1 N–Sn from 3.77 to 2.97 Å, 1 N–Sn from 4.92 to 3.25 Å and 13 more, which may include new bonds.", "The crystal's gap in r²SCAN is 1.16 eV, and the vacancy leaves 4.0 electrons in it, about 0.4 eV above the valence band (from 0.1 to 0.6 eV in this cell).", "A learned potential (PET-OMat) gave DFT its first guess. It also pushed the atoms around this vacancy to look for other minima, and the lowest that it reached in that way led DFT to a higher form. Five further starting structures for DFT had a new bond or two between the vacancy's anions, or one anion moved into the empty site. One of the first kind gave the lowest form. Also relaxed: the same site from a pushed guess, 0.69 eV higher (its largest move is N's 2.06 Å, its shortest new contact is N–N at 1.48 Å and its highest filled level lies about 0.9 eV above the valence band); the same site from a starting structure with bonded anions, 0.91 eV higher (its largest move is N's 2.02 Å, its shortest new contact is N–N at 1.20 Å and its highest filled level lies about 0.5 eV above the valence band); the same site from a starting structure with bonded anions, 2.05 eV higher (its largest move is N's 1.04 Å, its shortest new contact is N–N at 1.22 Å and its highest filled level lies about 1.0 eV above the valence band); the same site from a starting structure with bonded anions, 2.19 eV higher; the same site from the undistorted crystal, 2.30 eV higher."]}, "run_times": {"this_property": ["The learned potential PET-OMat, relaxations of a supercell with a vacancy (79 atoms, 1 defect position): 71 s on 16 vCPUs (Intel Xeon).", "r²SCAN relaxation in a fixed cell, 10 runs (8 k-points): from 37 s (80 atoms, 5 steps) to 3.1 min (79 atoms, 24 steps) on 16 vCPUs (Intel Xeon), summing to 15 min.", "r²SCAN single point, 16 runs (79 atoms): from 25 s to 99 s (both of those: 8 k-points, spin-polarised) on 16 vCPUs, summing to 16 min.", "r²SCAN single point, 2 runs (8 atoms): 12 s (80 k-points) and 28 s (270 k-points) on 4 vCPUs (Intel Xeon).", "Together these used 8.8 vCPU-hours.", "Its runs, timed or not, include those on the perfect crystal, but not any shared ones behind its element's energy."]}}